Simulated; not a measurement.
{"formula": "GaGeMoO6", "space_group": "P4_2nm", "property": "dielectric response", "method": {"name": "r²SCAN+U (U = 2.7 eV on Mo) finite displacements for the vibrations and the Born charges, by forces and Berry phases, and HSE06 perturbation theory for the electronic permittivity, at 0 K, in its magnetic order", "program": "dft", "known_error": "In our tests of this method on magnetic insulators in which HSE06 gave a value, most of them with a U, the electronic permittivity was typically 5% from the measured one (12 crystals, whose mean errors reached 10%), and the static one typically 7% (15, many measured at room temperature, whose mean errors reached 21%), but no tested crystal had a moment on a 4d or 5d metal."}, "notes": ["Perturbation theory here doesn't take r²SCAN with spin, so the electronic permittivity is HSE06's, on the same structure.", "The indices and the reflectance, at normal incidence, hold well below the gap and above the vibrations, and the polarisability is by Clausius and Mossotti's relation. A single permittivity is a mean over directions, and the single index and the reflectance follow from the mean electronic permittivity. The principal indices are listed lowest first, and the birefringence is their spread.", "Tensors have x along a and y in the plane of a and b, and a Born tensor is that of the atom at its site's listed position, with a row for each direction of the field. An element's sites are numbered in the structure's order.", "The listed frequencies are harmonic, at Γ and transverse, with each degenerate set given once. Stability away from Γ wasn't calculated.", "The static permittivity is for a cell that keeps its shape, so it leaves out any part from a piezoelectric strain.", "The remaining notes are on the crystal's structure and ground state.", "The gap in r²SCAN+U may be too narrow, but a U on Mo or W can also open a gap in a crystal that is really a metal.", "r²SCAN+U can choose the wrong magnetic order, or give one to a crystal that really has none.", "A U can give moments to a compound with one d electron that really has none, as it does the metal SrVO₃, and VO₂, whose ions really pair."], "values": {"static_permittivity": 24.6, "electronic_permittivity": 5.14, "ionic_permittivity": 19.5, "refractive_index": 2.27, "principal_refractive_indices": [2.212, 2.212, 2.376], "birefringence": 0.164, "reflectance_below_the_gap": 0.151, "electronic_polarisability_Å3_per_formula_unit": 12.6, "static_permittivity_tensor": [[27.6, 0, 0], [0, 27.6, 0], [0, 0, 18.6]], "electronic_permittivity_tensor": [[4.89, 0, 0], [0, 4.89, 0], [0, 0, 5.64]], "born_charges_e": [{"site": "Ga", "mean": 3.69, "tensor": [[3.63, -0.32, 0], [-0.32, 3.63, 0], [0, 0, 3.82]]}, {"site": "Ge", "mean": 4.72, "tensor": [[4.64, -0.43, 0], [-0.43, 4.64, 0], [0, 0, 4.9]]}, {"site": "Mo", "mean": 6.74, "tensor": [[6.53, -1.4, 0], [-1.4, 6.53, 0], [0, 0, 7.17]]}, {"site": "O1", "mean": -2.38, "tensor": [[-2.03, -0.64, 0.57], [-0.64, -2.03, 0.57], [0.61, 0.61, -3.08]]}, {"site": "O2", "mean": -2.75, "tensor": [[-3.13, -1.76, 0.17], [-1.76, -3.13, 0.17], [0.12, 0.12, -1.99]]}, {"site": "O3", "mean": -2.45, "tensor": [[-2.23, -0.82, -0.61], [-0.82, -2.23, -0.61], [-0.76, -0.76, -2.88]]}], "infrared_active_frequencies_cm-1": [120, 147, 234, 261, 282, 292, 322, 325, 340, 346, 409, 459, 494, 517, 533, 548, 566, 619, 639, 652, 729, 809], "permittivity_that_each_adds": [1.22, 0.01, 4.83, 4.83, 1.07, 0.26, 0.93, 0.39, 0.04, 0.09, 3.81, 0.07, 0.7, 0.0, 0.18, 0.13, 0.0, 0.89, 0.0, 0.0, 0.03, 0.0], "other_optical_frequencies_cm-1": [162, 174, 241, 284, 285, 292, 389, 426, 461, 521, 598, 665, 677, 734, 834], "highest_polar_longitudinal_frequency_cm-1": 812}, "structure": {"cell": {"a": 4.493, "c": 9.019}, "sites": [["Ga", "2a", 0, 0, 0], ["Ge", "2a", 0, 0, 0.3344], ["Mo", "2a", 0, 0, 0.6669], ["O", "4c", 0.1924, 0.1924, 0.4959], ["O", "4c", 0.1955, 0.1955, 0.1739], ["O", "4c", 0.203, 0.203, 0.8348]], "relaxed_in": "r²SCAN+U (U = 2.7 eV on Mo)", "starting_structure": "a calculated one from the Alexandria database"}, "ground_state": {"method": "r²SCAN+U", "program": "dft", "energy_above_hull_meV_per_atom": 6, "magnetic_order": "antiferromagnetic"}, "notes_on_the_results": {"notes": ["Of the 19.5 that the ions add to the mean permittivity, 4.83 comes from the vibration at 234 cm⁻¹ (kinetic energy 59% Ga and 36% O), 4.83 from that at 261 cm⁻¹ (47% O, 32% Ge and 15% Ga) and 3.81 from that at 409 cm⁻¹ (67% O and 23% Mo). The lowest vibration that adds 0.1 or more is at 120 cm⁻¹ (58% Mo, 20% Ga and 18% Ge), and adds 1.22. The polar vibrations' mean frequency, weighted by what each adds and taken over inverse squares, is 253 cm⁻¹.", "The lowest optical vibration's kinetic energy is 58% Mo, 20% Ga and 18% Ge, and the highest one's 100% O.", "For comparison, the crystal was relaxed again and calculated wholly in PBEsol, with a U of 4.38 eV on Mo. Its volume there is 0.4% larger. Its gap on the k-mesh is then 1.96 eV. That gives a mean electronic permittivity of 5.93 and a static one of 24.9, with the lowest vibration at 120 cm⁻¹. That relaxation, and any run in PBEsol with phonons or Berry phases, count in this record's times, but not in its values."]}, "run_times": {"this_property": ["r²SCAN+U finite-difference Γ-point phonons with their ground state (18 atoms, 72 k-points, spin-polarised): 4.3 min on 16 vCPUs (AMD EPYC).", "r²SCAN+U single point with Berry-phase polarisation, 22 runs (18 atoms, 196 k-points, spin-polarised): 10 to 54 s each on 16 vCPUs, summing to 7.9 min.", "HSE06 single point (18 atoms, 32 k-points, spin-polarised): 65 s on 16 vCPUs (AMD EPYC).", "HSE06 DFPT permittivity and Born charges with their ground state (18 atoms, 32 k-points, spin-polarised): 4.6 min on 32 vCPUs (AMD EPYC).", "PBEsol+U single point, 5 runs (18 atoms, spin-polarised): from 10 s (75 k-points) to 30 s (196 k-points) on 4 vCPUs (AMD EPYC), summing to 80 s.", "PBEsol+U search for the lowest filling of the orbitals, 2 runs (18 atoms, 16 k-points, spin-polarised, light settings): 9 to 37 s each on 4 vCPUs (AMD EPYC).", "PBEsol+U relaxation (18 atoms, 75 k-points, spin-polarised, 6 steps): 16 s on 16 vCPUs (AMD EPYC).", "PBEsol+U single point with band energies, 3 runs (18 atoms, 196 k-points, spin-polarised): from 16 s (bands at 26 k-points) to 28 s (bands at 88 k-points) on 16 vCPUs (AMD EPYC), summing to 62 s.", "PBEsol+U DFPT Γ-point phonons, permittivity and Born charges with their ground state (18 atoms, 72 k-points, further k-points of its own for the field's response, spin-polarised): 3.4 min on 16 vCPUs (Intel Xeon).", "Together these used 7.4 vCPU-hours."]}}